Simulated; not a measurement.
{"formula": "Fe2F5·2H2O", "space_group": "C2/c", "property": "band gap and magnetic moments under pressure", "method": {"name": "r²SCAN+U (U = 2.5 eV on Fe), from cells of slightly less and more volume with the shape and atoms relaxed, at 0 K", "program": "dft", "known_error": "In our tests of r²SCAN on nine mostly stiff crystals without moments, the gap's dE/d ln V was on average 1.0 eV from the measured one and its dE/dP 7 meV per GPa, though a soft crystal's error per GPa can be many times that, and those tests say nothing of a magnet's slopes."}, "notes": ["The remaining notes are on the crystal's structure and ground state.", "In our tests on five chlorides and bromides, the gap in r²SCAN with a U was up to 1.5 eV too narrow. We have tested no fluoride, whose gap may be several eV too narrow.", "r²SCAN+U can choose the wrong magnetic order, or give one to a crystal that really has none.", "With a U, an order of the d orbitals can distort a crystal far more than it really does."], "caution": "The crystal's structure or ground state is in some doubt; see the notes after the results.", "values": {"gap_slope_with_pressure_meV_per_GPa": -34.0, "gap_slope_with_log_volume_eV": 1.89, "least_direct_gap_slope_with_log_volume_eV": 1.9, "log_moment_slope_with_log_volume": 0.02, "hydrostatic_bulk_modulus_GPa": 55.5}, "structure": {"cell": {"a": 13.242, "b": 6.562, "c": 7.48, "beta": 123.98}, "sites": [["Fe", "4a", 0, 0, 0], ["Fe", "4c", 0.25, 0.25, 0], ["O", "8f", 0.1875, 0.4478, 0.438], ["H", "8f", 0.1608, 0.3716, 0.3077], ["H", "8f", 0.1654, 0.3664, 0.5198], ["F", "4e", 0, 0.0842, 0.25], ["F", "8f", 0.124, 0.2021, 0.669], ["F", "8f", 0.1256, 0.1996, 0.0774]], "relaxed_in": "r²SCAN+U (U = 2.5 eV on Fe)", "starting_structure": "a measured one from the Crystallography Open Database"}, "ground_state": {"method": "r²SCAN+U", "program": "dft", "energy_above_hull_meV_per_atom": 1, "band_gap_eV": 0.86, "magnetic_order": "antiferromagnetic", "kind_of_order_is_decided_in_this_method": false}, "notes_on_the_results": {"notes": ["With 2% less and more volume (steps of 0.02 in ln V), and the shape and atoms relaxed, in the same magnetic order, the pressure changes by +1.17 and −1.05 GPa, which is a bulk modulus of 55.5 GPa. Each 1% of volume changes a by 0.23%, b by 0.58% and c by 0.14%, and the angles too.", "The r²SCAN+U gap changes by −38 meV when squeezed and by +38 meV when stretched, so dE/d ln V is 1.89 eV and dE/dP is −34.0 meV per GPa.", "The least direct gap changes by −38 meV when squeezed and by +38 meV when stretched, so its dE/d ln V is 1.90 eV and its dE/dP is −34.2 meV per GPa.", "The integral of the spin density's size, which is 0.67 μB per atom, changes by −0.04% when squeezed and by +0.04% when stretched, so d ln m/d ln V is 0.02.", "The remaining notes are on the crystal's structure and ground state.", "The crystal's structure is within 0.1 Å of space group Imma.", "The crystal's relaxation began in space group Imma with 26 atoms in the primitive cell, and didn't keep that symmetry.", "The magnetic order is undecided, since the lowest states are too close to rank with confidence."]}, "run_times": {"this_property": ["r²SCAN+U relaxation in a fixed cell, 7 runs (26 atoms, 144 k-points, spin-polarised): from 55 s (2 steps) to 2.6 min (6 steps) on 16 vCPUs (AMD EPYC), summing to 12 min.", "r²SCAN+U single point with band energies, 3 runs (26 atoms, 144 k-points, bands at 84 k-points, spin-polarised): 47 to 57 s each on 16 vCPUs (AMD EPYC), summing to 2.5 min.", "Together these used 3.9 vCPU-hours."]}}